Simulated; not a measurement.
{"fragment": "OH", "formula": "HO", "covered_by": "Si*, 20 in the cell, or 12.6 a nm²", "face": "MnP-type RhSi(011)", "about": "Part of a network of reactions for the thermal atomic layer deposition of RhSi on itself. The slab was cut from the crystal at rev-vdW-DF2's lattice (a = 5.570, b = 3.107, c = 6.393 Å), and is 7.0 Å thick, with its lowest 50% of atoms held and Si outermost. In rev-vdW-DF2 it had the lowest surface energy of 38 endings of 9 low-index faces that aren't polar, each in its smallest cell, at chemical potentials midway between those of the film's equilibria with its two neighbouring solids. In rev-vdW-DF2's tests of this slab with Cl, CO and an adatom, a finer k-mesh than the energies' moved an energy of adsorption by up to 0.02 eV (1.2%), and more held layers by 0.05 eV (3.8%), where the percentages are of those energies' mean size. The film is taken to be this form of the crystal, though it may grow in another, or be amorphous.", "method": "Plane-wave PAW DFT in our DFT code. rev-vdW-DF2 made the structures and vibrations, from starts that learned potentials proposed, and r²SCAN+rVV10, optB88-vdW and RPBE are single points on those structures. optB88-vdW is close kin to rev-vdW-DF2, so their agreement shows little. RPBE has no dispersion, so it binds large fragments too weakly, to the slab and to each other. A star marks what is adsorbed. Energies are electronic, with no zero-point energy unless they say so. PET-MAD ran with D3 dispersion. The slab is Rh48Si48, with its lowest 48 atoms held, in a cell of 1.58 nm² by 25 Å, with a dipole correction. Its k-mesh is 2×2 shifted for structures and 2×2 shifted for energies, which are extrapolated from a Gaussian smearing of 0.2 eV. Each energy had a search for lower electronic states. rev-vdW-DF2's also tested for a magnet, and the other methods have spin only where it found one. In a bond or a structure the slab's atoms are marked (s) and the layer's (l), and z is from the slab's highest atom under the layer alone. Atoms count as bonded within 1.22 times the sum of their covalent radii plus 0.1 Å, and hollows of different stacking aren't told apart. Wavenumbers are with the slab held still, so by the reduced mass the stretch of a bond to one of its atoms is too low, by up to about half where that atom is much the lighter. The layer is held still too, so the stretch of a heavy atom's bond to one of its light atoms can be several times too low. The layer serves as the surface. Its atoms stay near their places in the lowest arrangement found in which all touch the slab, and none of the slab's moves by over about 1.8 Å. Each energy is taken against that layer alone. Whatever the equation names is added to the whole layer. Whether such a layer would form, or last at a process's temperature, isn't tested here.", "the_layer_alone_in_rev-vdW-DF2": {"copies_by_their_bonds": {"Si to 2 Rh and 1 Si": 8, "Si to 1 Rh and 1 Si": 7, "Si to 1 Si": 3, "Si to 2 Rh": 1, "Si to 1 Rh and 2 Si": 1}, "contacts_of_bonding_length_between_copies": {"Si–Si": 27}}, "known_errors": ["Against 9 binding energies of H, O and small molecules on Ru, Rh and Ir, derived from measurements, the mean absolute error was 0.33 eV (29% of the mean size) in rev-vdW-DF2, 0.49 (43%) in r²SCAN+rVV10, 0.33 (29%) in optB88-vdW and 0.29 (25%) in RPBE. In rev-vdW-DF2, all of them were too strong. RPBE's error is mostly that of NH₃ and two alkanes, which it binds too weakly or not at all. In rev-vdW-DF2, 7 differences between them of over 0.2 eV (0.61 on average) were 25% off, and 100% had the right sign. So rev-vdW-DF2 missed our pass mark (0.2 eV and 25%, with differences under 50% off and 85% right in sign). Trends between faces are barely tested. No measured case had a halogen, a precursor or a large ligand, or was on Mo or a compound.", "That check is of clean faces. Among spectators only two values were checked, water's binding among O on Ru and CO's barrier to burning among O on Rh (with 0.44 of a layer, against the measured 0.5), and the mean absolute error was 0.18 eV (20% of the mean size) in rev-vdW-DF2, 0.33 (37%) in r²SCAN+rVV10, 0.18 (21%) in optB88-vdW and 0.27 (30%) in RPBE. These are too few for a pass.", "A lower arrangement may exist. A fragment that is no step's reactant has seldom had such a start.", "Of 161 random states and tops on covered faces, a search twice as long from another seed found one lower by over 0.1 eV for 29 (18%), by 1.12 eV at most, and only a higher one for 25. It found one for 1 of the 2 that had none.", "In 14 random cases with no spin in the narrower cells, VASP's r²SCAN+rVV10 gave the saddles' heights over their two ends within 0.008 eV of this program's on average (1.0% of their mean size), and 0.04 eV at worst."], "search": "The learned potential PET-MAD relaxed 32 starts, and then 16 changes to the lowest. Another learned potential relaxed the lowest again, with more starts. DFT relaxed 4 of the proposed structures.", "reaction": "H2O(g) → OH* + 0.5 H2(g)", "its_energy_eV": {"covered": {"rev-vdW-DF2": -1.16, "r²SCAN+rVV10": -1.32, "optB88-vdW": -1.23, "RPBE": -0.73, "range": "0.59 eV, 53% of their mean size (0.16 eV without RPBE)", "signs": "agree"}, "clean": {"rev-vdW-DF2": -1.22, "r²SCAN+rVV10": -1.35, "optB88-vdW": -1.3, "RPBE": -0.95}}, "rise_from_the_clean_face_eV": {"rev-vdW-DF2": 0.06, "r²SCAN+rVV10": 0.03, "optB88-vdW": 0.07, "RPBE": 0.22, "range": "0.19 eV, of values near zero (0.04 eV without RPBE)", "signs": "too near zero to tell"}, "in_rev-vdW-DF2": {"bonded": "O to 1 Si", "bonded_on_the_clean_face": "O to 1 Si", "bonds_to_the_slab_Å": {"O1–Si(s)": [1.68]}, "own_bonds_Å": {"O1–H2": 0.98}, "bader_charge_e": -0.84, "bader_charges_e": {"O1": -1.39, "H2": 0.55}, "work_function_eV": {"the_layer_alone": 4.66, "with_it": 4.67}, "structure_Å": "O1 0.00 0.00 1.70; H2 -0.46 -0.72 2.17; Si(s) -0.25 0.08 0.03"}, "notes_on_the_results": {"doubts": ["OH* moves an atom of the slab or the layer by 1.46 Å, so it doesn't simply lie on the face as that was cut."]}, "run_times": ["a search for a fragment's layers with the learned potential PET-MAD (132 atoms): 6,828 s on 16 vCPUs (AMD EPYC).", "anneals by molecular dynamics, and relaxations with a learned potential, and not DFT (116 atoms): 104 s on one shared H100.", "relaxations with a learned potential, and not DFT, 2 runs (116 to 118 atoms): 1 to 8 s each on one shared H100.", "rev-vdW-DF2 relaxation of a slab in our DFT code, 9 runs (116 to 118 atoms): 104 to 489 s each on 16 vCPUs (AMD EPYC, Intel Xeon).", "rev-vdW-DF2 single point on a slab in our DFT code, with a search for lower electronic states, 4 runs (116 to 118 atoms): 42 to 533 s each on 16 vCPUs (AMD EPYC, Intel Xeon).", "a search for a fragment's poses with the learned potential PET-MAD (118 atoms): 163 s on 16 vCPUs (AMD EPYC).", "r²SCAN+rVV10 single point on a slab in our DFT code, with a search for lower electronic states, 2 runs (116 to 118 atoms): 147 to 243 s each on 16 vCPUs (AMD EPYC).", "optB88-vdW single point on a slab in our DFT code, with a search for lower electronic states, 2 runs (116 to 118 atoms): 49 to 92 s each on 16 vCPUs (AMD EPYC, Intel Xeon).", "RPBE single point on a slab in our DFT code, with a search for lower electronic states, 2 runs (116 to 118 atoms): 36 to 47 s each on 16 vCPUs (AMD EPYC, Intel Xeon).", "rev-vdW-DF2 force constants of an adsorbate by finite differences in our DFT code (118 atoms): 338 s on 16 vCPUs (Intel Xeon)."]}